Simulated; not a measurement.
{"formula": "Hf2ZrPtAu2Al3", "space_group": "Amm2", "property": "surface energy and work function", "of": {"face": "(0 1 1)", "terminations": ["Au, with Zr at 0.48 Å beneath it as cut", "Al, with HfPtAl at 1.43 Å, Al at 2.85 Å, Au at 3.35 Å and Hf at 3.83 Å beneath it as cut"]}, "method": {"name": "r²SCAN on a slab", "program": "dft", "known_error": "In our r²SCAN tests, work functions were 0.2 eV too low on average and up to 0.7 (37 faces of 16 crystals), and five elements' mean surface energies within 21% of measurement; compounds' are untested."}, "notes": ["The surface stress is rough: in our test on one face of a metal, it went from 0.8 to 1.9 N/m with the mesh and the thickness.", "The slab's two sides differ, so its energy and stress are their means, and any pair of numbers is in the order of the terminations.", "The slab is bare and stoichiometric. A learned potential (PET-OMat) chose its cut and starting positions, from which r²SCAN relaxed it, with its middle held. A reconstruction may have been missed, and no other thickness was tried.", "The values leave out spin–orbit coupling."], "structure": {"cell": {"a": 4.102, "b": 11.735, "c": 6.722}, "sites": [["Hf", "4d", 0, 0.2062, 0], ["Zr", "2a", 0, 0, 0.3793], ["Pt", "2a", 0, 0, 0.7984], ["Au", "4e", 0.5, 0.1686, 0.2924], ["Al", "2b", 0.5, 0, 0.0384], ["Al", "4e", 0.5, 0.1211, 0.6711]], "relaxed_in": "r²SCAN", "starting_structure": "a calculated one from the Open Quantum Materials Database", "slab": {"atoms": 27, "thickness_A": 17.5, "surface_cell": {"a": 4.1, "b": 6.76, "gamma": 90.0}}}, "values": {"mean_surface_energy_J_per_m2": 2.06, "work_function_eV": [4.33, 4.07], "mean_tensile_surface_stress_averaged_over_directions_N_per_m": 1.7, "outer_atoms_move_out_from_slab_middle_A": [{"Au": -0.13}, {"Al": -0.25}]}, "ground_state": {"method": "r²SCAN", "program": "dft", "energy_above_hull_meV_per_atom": 0, "magnetic_order": "none"}, "notes_on_the_results": {"notes": ["The cut breaks 14.4 Zr–Al (3.17 Å), 10.8 Au–Al (2.60 to 2.61 Å), 7.2 Hf–Al (3.10 Å), 7.2 Hf–Au (2.88 Å), 3.6 Hf–Hf (3.52 Å), 3.6 Hf–Zr (3.54 Å) and 3.6 Zr–Pt (2.82 Å) bonds per nm², for the two new faces together.", "Another cut of this face gives 2.08 J/m², as the mean of its two sides."]}, "run_times": {"this_property": ["The learned potential PET-OMat, first guess at the structure, which DFT may not use (9 atoms): 10 s on 4 vCPUs (AMD EPYC).", "The learned potential PET-OMat, screening and relaxations of candidate slabs, 3 runs (at most 112 atoms): from 56 s (1 face) to 3.7 min (12 faces) on 16 vCPUs (AMD EPYC), summing to 6.0 min.", "r²SCAN relaxation in a fixed cell, 6 runs (cell with vacuum): from 40 s to 1.7 min (both of those: 27 atoms, 54 k-points, 5 steps) on 16 vCPUs, summing to 6.9 min.", "r²SCAN single point, 10 runs: from 22 s (9 atoms, 1,225 k-points) to 2.6 min (54 atoms, 70 k-points, cell with vacuum) on 16 vCPUs, summing to 11 min.", "Together these used 6.4 vCPU-hours.", "These runs were for 6 cuts of its faces together."]}}